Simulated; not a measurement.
{"formula": "ScHfPt4Al2", "space_group": "P-6m2", "property": "relaxed structure and formation energy", "method": {"name": "r²SCAN", "program": "our DFT code", "known_error": "On alloys and other crystals with few anions or none in our tests, it missed measured formation enthalpies by 0.05 eV per atom and volumes by 1.5% on average. Its competing phases and elements may have used any of our builds. Put on one zero, their energies agreed within 0.13 meV per atom in nine of ten, but about one magnetic run in fifty ended in another state."}, "notes": ["A learned potential took the relaxation's first steps, and DFT finished it. No distortion of lower symmetry was looked for, except any that an order of spins or orbitals brings, so the crystal may be unstable against one.", "The values with spin–orbit coupling rest on a further run, with no atom moved. All the others leave it out. In our tests on six compounds, our DFT code and VASP differed by 0.01 eV per atom on average in the coupling's effect on the formation energy.", "The hull is built from a list of measured and predicted phases of these elements, in the same method. Most of those were relaxed by a learned potential and then loosely by DFT, which in a few left the potential's cell as it was.", "In our tests the cohesive energies of 22 transition metals missed by 0.4 eV per atom on average, and a compound carries its elements' errors in proportion.", "The states at the Fermi level are averaged over about 0.1 eV.", "A label such as Pt1 counts that element's sites, in the structure's order.", "The formation energy is relative to hcp Sc (ferromagnetic in r²SCAN, unlike the real metal; the moments lower that metal by about 40 meV per Sc atom), hcp Hf, fcc Pt and fcc Al.", "Our list of phases has no other structure of this formula, so none was compared."], "structure": {"cell": {"a": 4.242, "c": 8.704}, "sites": [["Sc", "1a", 0, 0, 0], ["Hf", "1d", "1/3", "2/3", 0.5], ["Pt", "2g", 0, 0, 0.3405], ["Pt", "2h", "1/3", "2/3", 0.1639], ["Al", "2i", "2/3", "1/3", 0.2438]], "relaxed_in": "r²SCAN", "before_relaxation": {"source": "a calculated one from the Open Quantum Materials Database", "space_group": "P-6m2", "cell": {"a": 4.271, "c": 8.733}, "sites": [["Sc", "1a", 0, 0, 0], ["Hf", "1d", "1/3", "2/3", 0.5], ["Pt", "2g", 0, 0, 0.3407], ["Pt", "2h", "1/3", "2/3", 0.1634], ["Al", "2i", "2/3", "1/3", 0.2428]]}}, "values": {"formation_energy_eV_per_atom": -1.237, "energy_above_hull_meV_per_atom": 10, "cohesive_energy_eV_per_atom": 6.27, "band_gap_eV": 0.0, "states_at_fermi_level_per_eV_per_atom": 0.55, "unenhanced_sommerfeld_coefficient_mJ_per_K2_per_mol_of_atoms": 1.29, "density_g_per_cm3": 12.95, "volume_Å3_per_atom": 16.96, "magnetic_order": "none", "formation_energy_with_spin_orbit_eV_per_atom": -1.223, "band_gap_with_spin_orbit_eV": 0.0, "states_at_fermi_level_with_spin_orbit_per_eV_per_atom": 0.55, "dimensions_of_bonding": 3, "is_polar": false, "nearest_neighbours_Å": {"Pt–Al": 2.55, "Hf–Pt": 2.82, "Sc–Pt": 2.83}, "neighbours": {"Sc": "8 Pt (6 at 2.83 and 2 at 2.96 Å) and 6 Al at 3.24 Å", "Hf": "8 Pt (6 at 2.82 and 2 at 2.93 Å) and 6 Al at 3.31 Å", "Pt1": "3 Al at 2.59 Å, 4 Pt (1 at 2.78 and 3 at 2.89 Å), 3 Hf at 2.82 Å and 1 Sc at 2.96 Å", "Pt2": "3 Al at 2.55 Å, 3 Sc at 2.83 Å, 4 Pt (1 at 2.85 and 3 at 2.89 Å) and 1 Hf at 2.93 Å", "Al": "6 Pt (3 at 2.55 and 3 at 2.59 Å), 3 Sc at 3.24 Å and 3 Hf at 3.31 Å"}, "lowest_mixture_of_other_formulas": [{"formula": "Pt2HfAl", "space_group": "P6_3/mmc", "share_of_atoms": 0.5, "formation_energy_eV_per_atom": -1.233, "structure_is_from": "our own calculations"}, {"formula": "ScPt3Al2", "space_group": "P6_3/mmc", "share_of_atoms": 0.375, "formation_energy_eV_per_atom": -1.243, "structure_is_by_analogy": true}, {"formula": "ScPt", "space_group": "Cmcm", "share_of_atoms": 0.125, "formation_energy_eV_per_atom": -1.32, "structure_is_from": "OQMD"}], "energy_above_that_mixture_meV_per_atom": 10}, "notes_on_the_results": {"notes": ["The ScPt in the mixture lies 15 meV per atom below a measured form, which is in space group Pm-3m (COD 1523662).", "No lower state came from starting with parallel spins."]}, "run_times": {"relaxation_and_ground_state": ["The learned potential PET-MAD, first guess at the structure, which DFT may not use (8 atoms): 15 s on 4 vCPUs (AMD EPYC).", "Our DFT code, r²SCAN single point, 5 runs (8 atoms): from 10 s (324 k-points, light settings) to 19 s (324 k-points, spin-polarised, light settings) on 4 vCPUs (AMD EPYC), summing to 75 s.", "Our DFT code, r²SCAN relaxation (8 atoms, 405 k-points, 5 steps): 20 s on 4 vCPUs (AMD EPYC).", "Our DFT code, r²SCAN single point with band energies (8 atoms, 405 k-points, bands at 158 k-points): 31 s on 4 vCPUs (Intel Xeon).", "Our DFT code, r²SCAN single point with density of states (8 atoms, 196 k-points, 1,568-point k-mesh for the density of states): 21 s on 4 vCPUs (AMD EPYC).", "Our DFT code, r²SCAN+SOC single point with density of states (8 atoms, 196 k-points, 1,568-point k-mesh for the density of states): 20 s on 16 vCPUs (AMD EPYC).", "Together these used 16 vCPU-minutes."]}}